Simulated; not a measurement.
{"title": "Co-reactant's ligand exchange, on hydroxylated monoclinic HfO₂(-111), with 2.3 terminal OH and 2.3 bridging OH per nm²: first HfCl₄ binds at O–H and loses Cl as HCl; and in this step H₂O replaces the grafted group's Cl with OH, releasing HCl", "sort": "co-reactant's ligand exchange", "process": "Steps of this sort occur in a co-reactant's half-cycle of atomic layer deposition. These molecules and this surface are one of many combinations that were calculated for comparison, and need not be a working process.", "equation": "O–HfCl₃* + H₂O → O–HfCl₂(OH)* + HCl", "notation": "A star marks what is bound to the surface. The atoms before a grafted atom count the surface's hydrogens that its ligands have taken, and it may be bonded to more.", "surface": "hydroxylated monoclinic HfO₂(-111), with 2.3 terminal OH and 2.3 bridging OH per nm², carrying the product of O–H* + HfCl₄ → O–HfCl₃* + HCl. Its Hf atom is bonded to two O and one OH of the face's own", "molecules": ["HfCl₄, hafnium tetrachloride", "H₂O, water", "HCl, hydrogen chloride"], "series": [{"series": "on several surfaces: first HfCl₄ binds at X–H and loses Cl as HCl; and in this step H₂O replaces the grafted group's Cl with OH, releasing HCl", "what_changes": "the surface", "here": "hydroxylated monoclinic HfO₂(-111), with 2.3 terminal OH and 2.3 bridging OH per nm²"}, {"series": "on hydroxylated monoclinic HfO₂(-111), with 2.3 terminal OH and 2.3 bridging OH per nm²: first MCl₄ binds at O–H and loses Cl as HCl; and in this step H₂O replaces the grafted group's Cl with OH, releasing HCl", "what_changes": "the central atom M", "here": "Hf"}, {"series": "on hydroxylated monoclinic HfO₂(-111), with 2.3 terminal OH and 2.3 bridging OH per nm²: first HfL₄ binds at O–H and loses L as HL; and in this step H₂O replaces the grafted group's L with OH, releasing HL", "what_changes": "the ligand L", "here": "Cl"}, {"series": "on hydroxylated monoclinic HfO₂(-111), with 2.3 terminal OH and 2.3 bridging OH per nm²: H₂O replaces one Cl of grafted HfCl₄", "what_changes": "the number of ligands lost to the surface before", "here": 1}], "method": {"slab": "The slab was cut from the bulk crystal, with 3 trilayers, of which the lowest is held. Water was split on it, at places that were sought with the learned potential PET-MAD and ranked in r²SCAN+rVV10. Its back has the same ending, which is held too. The cell has r²SCAN+rVV10's own lattice constants. A terminal OH can lean over to bridge two Hf at almost no change of energy, so an adsorbate can move it. On the like face of ZrO₂ every OH is bridging. For this record DFT relaxed all but the 45 held atoms of the slab's 129 (Hf₃₇H₁₁O₇₈Cl₃), in a periodic cell of 11.87 by 12.09 Å at 114° (1.31 nm²) that is 27.5 Å high.", "dft": "Plane-wave PAW DFT in our DFT code, with a cutoff of 540 eV (around which the plane waves fade out), the Γ point alone, Gaussian smearing of 0.01 eV and a dipole correction. Each gas is one molecule in a box, at the same cutoff. Structures were converged on r²SCAN+rVV10's own forces, to 0.03 eV/Å unless a doubt says otherwise, by our optimiser, in which a learned potential only chooses the next point. Each energy is then a single point with a search for lower electronic states, magnetic ones included. The values in HSE06-D3(BJ), rev-vdW-DF2, RPBE and ωB97M-V are such single points on r²SCAN+rVV10's structures, and not those methods' own minima or saddles. RPBE has no dispersion term, so can put a state that dispersion binds, as it does a large adsorbed molecule, far too high.", "search": "Paths were searched with the potential PET-MAD (PET-MAD-S 1.6, learned from r²SCAN without spin), with D3(BJ) added. From 9 choices of reacting atoms it relaxed 287 poses with the bonds half made, tried to climb from 50 of them to saddles, and drove the bonds from 30 other starts, and found 13 paths, repeats included. The choices were of these sorts: at the grafted Hf, with the molecule's hydrogen going straight to the Cl; at the grafted Hf, with the molecule's proton passed on by an OH bonded to one Hf; at the grafted Hf, with the molecule's proton passed on by an OH bonded to two Hf. A second learned potential made 153 further searches for saddles and relaxed 200 poses of the adsorbed gas. 9 of the lowest paths were then tried in DFT. A path, or another reaction altogether, may exist.", "zero_point_terms": "They are harmonic, from the vibrations of 12 atoms at and around the reacting bonds, with all the others held. Each is for r²SCAN+rVV10's own states, and needn't suit a method whose value is between others.", "warnings": "The optimiser's points go through the program's interface for dynamics, which can warn of a trajectory's energy whenever the search jumps to an unrelated structure. A real change of electronic state at a given structure shows against its single point, and is then listed as a doubt."}, "known_errors": ["This sort of step missed our check against measurements. Against 4 measured apparent activation energies, of silanes with silica's OH and of water with Al–CH₃, with zero-point terms added, r²SCAN+rVV10 was off by 0.27 eV on average (31% of their mean size), and too low in 2. On the same structures the error was 0.26 eV (30%) in HSE06-D3(BJ), 0.28 eV (33%) in rev-vdW-DF2, 0.48 eV (56%) in RPBE. Of 5 differences over 0.3 eV between those cases, r²SCAN+rVV10 had the right sign in 3, and was off by 0.45 eV (55%) on average. One reference was measured in supercritical CO₂, and one is our slope through two measured rates. No barrier of a metal precursor, or on a nitride, was checked. As a rough test of energies, one molecule's ligand exchanges in r²SCAN+rVV10 released this share of a whole cycle's measured heat, which includes the film's condensation: 72% for Al₂O₃.", "In 97 random steps of this kind, searched with one potential, a second search with twice the tries found a path more than 0.1 eV lower, or one with no barrier, in 16, where barriers averaged 0.9 eV. Three slower ones hadn't ended, and neither search can find a mechanism that wasn't among its routes.", "On our structures, mostly of non-metals, VASP's single points repeated 133 of r²SCAN+rVV10's barriers to 0.008 eV on average (1% of their mean size), and 159 reaction energies to 0.012 eV (1%). A finer k-mesh moved such values by under 0.01 eV on average (under 1%), and by 0.17 eV at most.", "Energies are electronic ones, extrapolated to no smearing, with no zero-point, thermal or entropy terms and no spin–orbit coupling. They hold for this slab and coverage, and the slab's size wasn't varied for this case."], "reacting_bonds": {"where_the_product's_search_began": "at the grafted Hf, with the molecule's hydrogen going straight to the Cl", "bonds_to_form": ["H131–Cl129", "Hf126–O130"], "bonds_to_break": ["O130–H131"], "bonds_free_to_break_or_stay": ["Hf107–Cl129", "Hf126–Cl129"]}, "outcome": "No path for this step was found, so the barrier is unknown. One search ended thus: “The search hadn't ended after 540 DFT calculations.” The product is the lowest that a separate search with the potential found, relaxed by DFT.", "values": [{"quantity": "barrier", "definition": "No path was found.", "eV": null}, {"quantity": "adsorption energy", "definition": "The energy of the adsorbed complex less that of the reactants apart. It's negative where the gas binds, before it reacts. Only places near the reacting sites were searched.", "eV": {"r²SCAN+rVV10": -1.45, "HSE06-D3(BJ)": -1.37, "rev-vdW-DF2": -1.28, "RPBE": -0.74, "ωB97M-V": -1.45}, "agreement": "The slab's 4 methods with dispersion agree on the sign, and span 0.17 eV, or 12% of r²SCAN+rVV10's value. RPBE, without dispersion, has the same sign as r²SCAN+rVV10.", "zero_point_term_to_add_eV": {"r²SCAN+rVV10": 0.12}}, {"quantity": "reaction energy", "definition": "The energy of the products apart less that of the reactants apart. It's negative where the step releases energy.", "eV": {"r²SCAN+rVV10": -0.15, "HSE06-D3(BJ)": -0.03, "rev-vdW-DF2": -0.14, "RPBE": -0.15, "ωB97M-V": -0.14}, "agreement": "The slab's 4 methods with dispersion agree on the sign, and span 0.12 eV, or 80% of r²SCAN+rVV10's value. RPBE, without dispersion, has the same sign as r²SCAN+rVV10.", "zero_point_term_to_add_eV": {"r²SCAN+rVV10": -0.04}}], "states": {"about": "All of these are r²SCAN+rVV10's, unless a key names another method. An atom's number is its place in the cell, and a bonded neighbour is any atom within about 1.3 times the sum of the covalent radii, which at a saddle can be a mere contact. Energies count from the surface before the step, with any arriving gas far away. Stiff vibrations are the harmonic ones above 1300 cm⁻¹, of the atoms around the reacting bonds alone. A slab's gap and edges are those of the whole thin slab at its k-points, surface states and underside included, so they aren't the material's own. Where a molecule has no bound empty level, its LUMO is a state of its box. The dipole is the whole cell's, and is positive where its positive end is on top.", "in_order": [{"state": "the surface before the step", "is": "a minimum", "lengths_Å": {"Hf107–Cl129": 2.69, "Hf126–Cl129": 2.5}, "stiff_vibrations_per_cm": [3817], "bonded_neighbours_Å": {"Hf107": "O83 1.99, O109 2.07, O85 2.09, O114 2.17, O96 2.23, O116 2.27, Cl129 2.69", "Hf126": "O116 1.99, O121 2.05, O96 2.22, Cl128 2.35, Cl129 2.50, Cl127 2.58", "Cl129": "Hf126 2.50, Hf107 2.69"}, "bader_charges_e": {"Hf107": 2.68, "Hf126": 2.58, "Cl129": -0.68}, "gap_eV": {"r²SCAN+rVV10": 4.51, "HSE06-D3(BJ)": 5.58}, "band_edges_from_the_vacuum_eV": {"r²SCAN+rVV10": {"highest_filled": -7.71, "lowest_empty": -3.21}, "HSE06-D3(BJ)": {"highest_filled": -8.43, "lowest_empty": -2.85}}, "dipole_e_Å": -0.51}, {"state": "the arriving gas", "is": "a molecule of H₂O", "lengths_Å": {"O130–H131": 0.96}, "stiff_vibrations_per_cm": [1642, 3811, 3913], "bonded_neighbours_Å": {"O130": "H131 0.96, H132 0.96", "H131": "O130 0.96"}, "bader_charges_e": {"O130": -1.13, "H131": 0.57}, "homo_lumo_gap_eV": {"r²SCAN+rVV10": 7.22, "HSE06-D3(BJ)": 7.97}}, {"state": "the adsorbed complex", "is": "a minimum off the path, the lowest that was found with the gas whole, which may lie at another site", "energy_eV": -1.45, "lengths_Å": {"O130–H131": 0.97, "O130–Hf100": 2.28, "H132–O122": 1.66}, "stiff_vibrations_per_cm": [1665, 2968, 3755, 3814], "bonded_neighbours_Å": {"Hf100": "O79 2.05, O109 2.11, O103 2.13, O112 2.13, O94 2.13, O88 2.25, O130 2.28", "O122": "H125 0.96, Hf99 2.07", "O130": "H131 0.97, H132 1.01, Hf100 2.28", "H131": "O130 0.97", "H132": "O130 1.01"}, "bader_charges_e": {"Hf100": 2.74, "O122": -1.27, "O130": -1.24, "H131": 0.61, "H132": 0.65, "sum over the atoms from the gas": 0.02}, "gap_eV": {"r²SCAN+rVV10": 4.49, "HSE06-D3(BJ)": 5.59}, "dipole_e_Å": -0.4, "other_bonds_since_the_reactants": "Hf100–O130 formed"}, {"state": "the surface after the step", "is": "a minimum", "lengths_Å": {"Hf126–O130": 2.08}, "stiff_vibrations_per_cm": [3760, 3809], "bonded_neighbours_Å": {"Hf107": "O83 2.02, O109 2.08, O85 2.09, O130 2.18, O114 2.19, O96 2.22, O116 2.30", "Hf126": "O116 1.98, O121 2.06, O130 2.08, O96 2.26, Cl128 2.35, Cl127 2.60", "O130": "H132 0.97, Hf126 2.08, Hf107 2.18"}, "bader_charges_e": {"Hf107": 2.71, "Hf126": 2.62, "O130": -1.27}, "gap_eV": {"r²SCAN+rVV10": 4.87, "HSE06-D3(BJ)": 6.0}, "band_edges_from_the_vacuum_eV": {"r²SCAN+rVV10": {"highest_filled": -7.6, "lowest_empty": -2.73}, "HSE06-D3(BJ)": {"highest_filled": -8.34, "lowest_empty": -2.34}}, "dipole_e_Å": -0.41, "other_bonds_since_the_reactants": "Hf107–O130 formed"}, {"state": "the leaving gas", "is": "a molecule of HCl", "lengths_Å": {"H131–Cl129": 1.28}, "stiff_vibrations_per_cm": [2970], "bonded_neighbours_Å": {"Cl129": "H131 1.28", "H131": "Cl129 1.28"}, "bader_charges_e": {"Cl129": -0.29, "H131": 0.29}, "homo_lumo_gap_eV": {"r²SCAN+rVV10": 7.77, "HSE06-D3(BJ)": 8.29}}]}, "structures": {"about": "Positions in Å of the reacting groups and the atoms that hold them, with the vacuum along +z. The slab is periodic in its plane, so two bonded atoms may be printed a cell apart. The minima and saddles are r²SCAN+rVV10's.", "the surface before the step": "O83 0.42 10.01 13.60; O85 -2.45 10.83 13.90; O96 0.76 12.42 15.27; Hf107 -0.72 10.76 15.06; O109 -1.55 8.88 15.32; O114 -1.69 12.67 15.36; O116 1.17 10.12 16.15; O121 2.75 12.79 16.84; Hf126 1.08 11.72 17.34; Cl127 -0.01 14.03 17.65; Cl128 2.11 11.03 19.34; Cl129 -1.26 10.89 17.69", "the surface after the step": "O83 0.42 9.98 13.61; O85 -2.45 10.84 13.90; O96 0.75 12.42 15.23; Hf107 -0.72 10.77 15.08; O109 -1.55 8.88 15.34; O114 -1.72 12.69 15.39; O116 1.20 10.08 16.15; O121 2.73 12.78 16.85; Hf126 1.07 11.66 17.34; Cl127 -0.06 13.97 17.68; Cl128 1.93 10.98 19.42; O130 -0.91 11.05 17.24; H132 -1.55 11.76 17.42"}, "run_times": ["search for the lowest product with the learned potential PET-MAD and D3(BJ), 2 runs (131 to 132 atoms): 441 to 595 s each on 16 vCPUs (AMD EPYC).", "first guesses at the step's saddles with the learned potential PET-MAD and D3(BJ), 3 runs (131 to 132 atoms): 417 to 651 s each on 16 vCPUs (AMD EPYC).", "relaxations with a learned potential, and not DFT, 4 runs (129 to 132 atoms): 23 to 49 s each on one shared H100.", "checks of the proposed structures with the learned potential PET-MAD and D3(BJ), 4 runs (131 to 132 atoms): 30 to 390 s each on 8 vCPUs (AMD EPYC).", "r²SCAN+rVV10 relaxation in our DFT code, with the learned potential PET-MAD choosing the steps, 18 runs (126 to 132 atoms): 44 to 98 s each on 16 vCPUs (AMD EPYC, Intel Xeon).", "r²SCAN+rVV10 single point in our DFT code, with a search for lower electronic states, 18 runs (126 to 132 atoms): 99 to 266 s each on 16 vCPUs (AMD EPYC).", "r²SCAN+rVV10 relaxation of a molecule in our DFT code, with the learned potential PET-MAD choosing the steps, 3 runs (2 to 5 atoms): 12 to 28 s each on 8 vCPUs (AMD EPYC).", "r²SCAN+rVV10 single point of a molecule in our DFT code, with a search for lower electronic states, 3 runs (2 to 5 atoms): 15 to 31 s each on 8 vCPUs (AMD EPYC).", "search for the step's paths with the learned potential PET-MAD and D3(BJ), 2 runs (132 atoms): 7,930 to 12,863 s each on 16 vCPUs (AMD EPYC, Intel Xeon).", "searches for saddles and their ends with a learned potential, and not DFT, 6 runs (132 atoms): 20 to 422 s each on one shared H100.", "turning groups about their bonds, with no energies, 2 runs: 2 to 3 s each on 4 vCPUs (AMD EPYC).", "r²SCAN+rVV10 search for saddles and their ends in our DFT code, with the learned potential PET-MAD choosing the steps, 2 runs (132 atoms): 12,150 to 15,809 s each on 16 vCPUs (AMD EPYC, Intel Xeon).", "rev-vdW-DF2 single point of a molecule in our DFT code, with a search for lower electronic states, 2 runs (2 to 3 atoms): 11 to 18 s each on 8 vCPUs (AMD EPYC).", "RPBE single point of a molecule in our DFT code, with a search for lower electronic states, 2 runs (2 to 3 atoms): 6 to 11 s each on 8 vCPUs (AMD EPYC).", "HSE06-D3(BJ) single point of a molecule in our DFT code, with a search for lower electronic states, 2 runs (2 to 3 atoms): 12 to 16 s each on 8 vCPUs (AMD EPYC).", "ωB97M-V single point of a molecule in our DFT code, with a search for lower electronic states, 2 runs (2 to 3 atoms): 34 to 42 s each on 8 vCPUs (AMD EPYC).", "rev-vdW-DF2 single point in our DFT code, with a search for lower electronic states, 4 runs (129 to 132 atoms): 85 to 154 s each on 16 vCPUs (AMD EPYC, Intel Xeon).", "RPBE single point in our DFT code, with a search for lower electronic states, 4 runs (129 to 132 atoms): 73 to 84 s each on 16 vCPUs (AMD EPYC).", "HSE06-D3(BJ) single point in our DFT code, with a search for lower electronic states, 4 runs (129 to 132 atoms): 19 to 23 s each on one H200.", "ωB97M-V single point in our DFT code, with a search for lower electronic states, 4 runs (129 to 132 atoms): 54 to 56 s each on one H200.", "r²SCAN+rVV10 force constants by finite differences in our DFT code, 4 runs (129 to 132 atoms): 793 to 1,220 s each on 16 vCPUs (AMD EPYC).", "r²SCAN+rVV10 force constants by finite differences in our DFT code, 2 runs (2 to 3 atoms): 35 s each on 8 vCPUs (AMD EPYC)."]}